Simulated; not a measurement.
{"property": "XPS core-level shifts at a defect", "host": "Hf₀.₅Zr₀.₅O₂ in hafnia's polar orthorhombic form, with Hf and Zr in alternate (001) planes", "formula": "HfZrO4", "space_group": "Pc", "defect": "F on a site of O next to a vacancy of Zr", "symbol": "F_O–v_Zr(-3)", "charge": -3, "series": ["Core-level shifts of F in Hf₀.₅Zr₀.₅O₂ in hafnia's polar orthorhombic form, with Hf and Zr in alternate (001) planes", "Core-level shifts of the host's atoms around a guest on a site of O next to a vacancy of Zr in Hf₀.₅Zr₀.₅O₂ in hafnia's polar orthorhombic form, with Hf and Zr in alternate (001) planes"], "method": "Every value is calculated by DFT, and not measured, in the plane-wave PAW program VASP 6.6.1. The cell has 144 sites, on a lattice from r²SCAN in our DFT code, with one mean-value k-point, a cutoff of 410 eV and the PAW files F, Hf_sv_GW, O and Zr_sv. The start is the lowest state of this charge in an earlier search of many sites, shapes and spins, in r²SCAN and HSE06. Its relaxation is in the meta-GGA r²SCAN, as a closed shell. That state's bonds, charges and core levels are used to choose at most three atoms, within 5.5 Å of the defect. On that structure, r²SCAN, the screened hybrid HSE06 and the GGA PBEsol give each one's binding energy as the difference of two total energies (ΔSCF), without and with a whole core hole. Its electron leaves the cell, the valence electrons relax, and the atoms and the other core electrons are held. The hole has no spin, and there is no spin–orbit coupling. Such an energy holds a constant of the PAW file, so only its shift is given, from a reference in the same supercell. Our own code aligns each cell with the perfect one by its far atoms' core levels, and takes out the potential of a charged defect's images, as Kumagai and Oba's point charges (Phys. Rev. B 89, 195205) in the crystal's calculated static permittivity. Bader charges are from critic2, with the smooth valence density summed in the whole density's basins, so they can differ from all-electron ones. The warm-ups start from neutral atoms' density, which in a charged cell draws a harmless warning from VASP's mixer (BRMIX).", "definitions": "A positive shift is to a higher binding energy. It's that between two peaks of one sample, with one Fermi level, in the limit of few defects. A defect that moves the Fermi level also moves all the peaks together, which isn't counted. A charged defect's own potential is counted, with no screening by free carriers or by a nearby defect of the other sign. The initial-state part is from the Kohn–Sham core level in the ground state, and the screening part is the rest, which is negative where the electrons screen the hole better than at the reference. The final state is the one that an SCF with a closed shell reached, and there are no satellites, widths or intensities. Few atoms lie beside a dilute defect, so a shift doesn't show that its peak could be seen. A small v is a vacancy.", "lab_check": "This method missed its lab check, whose mark was a mean miss of 25%. On 36 shifts of a host's atom with one or two known bonds changed, r²SCAN's mean miss was 0.63 eV, or 56% of the measured shifts' mean size (59% in HSE06 and 52% in PBEsol). Of the 34 that were measured at 0.3 eV or more, it gave 33 the right sign and 1 almost no shift, but it gave the smaller shift of Si–H in silicon the wrong sign. All are lines of O, C, Si, Ge or As, so no metal's line was checked, and none was measured at a lone defect in a bulk crystal. They are of the same bond at a surface, at an interface or in a film, where its strain, screening and charge differ. Our shift was too large in 13 of the 14 where our defect was charged (mostly O–H), and too small in 15 of the 22 where it was neutral. On 6 shifts between two forms of a guest, mostly in heavily doped or implanted samples, r²SCAN's mean miss was 2.55 eV (89%), with every sign right. Most of that miss is from two shifts in SiO₂ between forms of opposite charge, which it made about 2.5 times too large.", "known_error": "In our tests in r²SCAN, a cell about twice as large moved 35 shifts at 16 charged defects by a mean 0.02 eV (1.5% of their mean size) and at most 0.08, and 12 shifts at 6 neutral ones by a mean 0.04 eV (6%) and at most 0.15, at a deep defect in silicon. A cutoff of 600 eV with harder PAW files for the light elements moved 20 shifts by a mean 0.01 eV (0.7%). Like atoms' core levels in the perfect cells differ by up to 0.04 eV, and mostly by under 0.01, so a shift of under 0.1 eV means little. Searching 61 defects again, with three times the random moves, found a lower state at 7 of their 183 stable charges (4%).", "notes": ["In our tests on a few gas molecules, this PAW file for Hf, with its frozen core, made Hf 4f shifts from the HfO₂ molecule's line about 0.3 eV (19%) larger than all-electron ΔSCF's in PySCF."], "lines": [{"line": "F 1s", "atom": "F1", "which": "the defect's own F", "neighbours_in_r²SCAN": "1 Hf at 2.11 Å, 1 Zr at 2.19 Å and 2 O at 2.46 to 2.71 Å", "Bader_charge_in_r²SCAN_e": -0.77, "against": "the line of F_O(+1) in the same crystal", "shift_eV": {"r²SCAN": -1.83, "HSE06": -1.85, "PBEsol": -1.73}, "agreement_between_methods": "The three methods agree on the sign. They span 0.12 eV, or 7% of their mean size.", "parts_in_r²SCAN_eV": {"initial_state": -1.79, "screening": -0.04}, "alignment_and_images_included_in_r²SCAN_eV": -0.76, "reference_sites_in_r²SCAN": [{"neighbours": "2 Hf at 2.14 to 2.28 Å, 1 Zr at 2.32 Å and 5 O at 2.49 to 2.73 Å", "Bader_charge_e": -0.81}]}, {"line": "Hf 4f", "atom": "Hf2", "which": "the Hf whose bonds the defect changes most, or one of several such, which is on or near a site of its own, 2.1 Å from the nearest part of the defect", "neighbours_in_r²SCAN": "6 O at 2.02 to 2.26 Å and 1 F at 2.11 Å", "Bader_charge_in_r²SCAN_e": 2.66, "against": "the line of Hf in the perfect crystal", "shift_eV": {"r²SCAN": -0.14, "HSE06": -0.13, "PBEsol": -0.16}, "agreement_between_methods": "The three methods agree on the sign. They span 0.03 eV, or 21% of their mean size.", "parts_in_r²SCAN_eV": {"initial_state": -0.18, "screening": 0.04}, "alignment_and_images_included_in_r²SCAN_eV": -0.6, "reference_sites_in_r²SCAN": [{"neighbours": "7 O at 2.04 to 2.25 Å", "Bader_charge_e": 2.66}]}, {"line": "O 1s", "atom": "O4", "which": "the O whose bonds the defect changes most, or one of several such, which is on or near a site of its own, 2.3 Å from the nearest part of the defect", "neighbours_in_r²SCAN": "2 Hf at 2.06 to 2.08 Å and 1 Zr at 2.12 Å", "Bader_charge_in_r²SCAN_e": -1.26, "against": "the line of O on the same kind of site in the perfect crystal", "shift_eV": {"r²SCAN": -1.24, "HSE06": -1.31, "PBEsol": -1.19}, "shift_from_the_mean_line_of_all_its_sites_eV": {"r²SCAN": -1.02, "HSE06": -1.06, "PBEsol": -0.96}, "agreement_between_methods": "The three methods agree on the sign. They span 0.12 eV, or 10% of their mean size.", "parts_in_r²SCAN_eV": {"initial_state": -1.2, "screening": -0.04}, "alignment_and_images_included_in_r²SCAN_eV": -0.6, "reference_sites_in_r²SCAN": [{"share": 0.25, "neighbours": "2 Hf at 2.12 to 2.24 Å and 2 Zr at 2.15 to 2.26 Å", "Bader_charge_e": -1.34, "shift_from_the_mean_eV": 0.21}, {"is_this_atom's": true, "share": 0.25, "neighbours": "2 Hf at 2.13 to 2.25 Å and 2 Zr at 2.13 to 2.26 Å", "Bader_charge_e": -1.34, "shift_from_the_mean_eV": 0.23}, {"share": 0.25, "neighbours": "2 Hf at 2.04 to 2.13 Å and 1 Zr at 2.17 Å", "Bader_charge_e": -1.32, "shift_from_the_mean_eV": -0.22}, {"share": 0.25, "neighbours": "2 Zr at 2.04 to 2.16 Å and 1 Hf at 2.13 Å", "Bader_charge_e": -1.32, "shift_from_the_mean_eV": -0.22}]}], "structure_in_r²SCAN": {"shape": "One F lies on a 3-fold site of O, with 1 Hf at 2.11 Å, 1 Zr at 2.19 Å and 2 O at 2.46 to 2.71 Å. A 7-fold site of Zr is empty, 2.08 Å from the F. The site of O that holds F is of kind 4 of 4, which has 2 Zr at 2.04 to 2.16 Å and 1 Hf at 2.13 Å in the perfect crystal.", "largest_force_eV_per_Å": 0.03, "triplet_above_the_closed_shell_at_this_structure_and_k_point_eV": 4.5, "nearest_and_most_shifted_atoms": {"columns": "atom, x, y and z (Å from the defect's middle), Bader charge (e), and initial-state shift (eV; F 1s, Hf 4f, O 1s and Zr 3d) from its own site in the perfect crystal, or for one of the defect's own atoms from its reference", "rows": ["F1 0.427 -0.870 -0.382 -0.77 -1.79", "Hf2 -0.110 -1.823 -2.187 +2.66 -0.18", "Zr3 2.242 -1.810 0.414 +2.67 -0.20", "O4 1.099 1.920 1.703 -1.26 -1.20", "O5 -2.281 -0.221 -0.470 -1.23 -1.02", "O6 -1.736 2.352 1.758 -1.28 -1.04", "O7 -1.655 2.424 -1.006 -1.29 -1.15", "O8 1.185 -3.153 -0.891 -1.35 -0.36", "O9 1.294 2.024 -1.018 -1.26 -0.96", "O10 -0.999 -0.119 2.633 -1.24 -1.11", "O11 3.029 -0.113 -0.348 -1.32 -0.31", "O12 1.637 -0.808 -2.844 -1.33 -0.36", "O13 -1.432 -2.840 -0.898 -1.34 -0.33", "O14 1.659 -0.841 2.229 -1.32 -0.41", "O15 -0.995 -0.172 -2.936 -1.32 -0.40", "O16 0.969 -3.194 1.650 -1.36 -0.37", "Hf17 -2.671 0.910 2.915 +2.63 -0.73", "Zr18 -3.040 -1.768 0.389 +2.62 -0.76"]}, "references": {"F_O(+1)": "One F lies on a 3-fold site of O, with 2 Hf at 2.14 to 2.28 Å, 1 Zr at 2.32 Å and 5 O at 2.49 to 2.73 Å. The site of O that holds F is of kind 3 of 4, which has 2 Hf at 2.04 to 2.13 Å and 1 Zr at 2.17 Å in the perfect crystal."}, "primitive_cell_Å": ["0.0000 5.0511 0.0000", "-0.0077 0.0000 5.0781", "5.2654 0.0000 -0.0080"], "supercell_matrix": [[-2, 1, -1], [1, -2, -1], [-1, -2, 1]], "nearest_image_Å": 12.5}, "run_times": ["r²SCAN relaxation in VASP, with core levels and a triplet's single point, 2 runs (143 to 144 atoms): 876 to 1,573 s each on 16 vCPUs (AMD EPYC).", "r²SCAN relaxation of the perfect cell in VASP, with core levels (144 atoms): 748 s on 16 vCPUs (AMD EPYC).", "r²SCAN single point in VASP, and its Bader charges in critic2, 3 runs (143 to 144 atoms): 203 to 257 s each on 16 vCPUs (AMD EPYC, Intel Xeon).", "r²SCAN single points without a core hole and with each, in VASP, from a semilocal warm-up, 4 runs (143 to 144 atoms): 438 to 1,071 s each on 16 vCPUs (AMD EPYC, Intel Xeon).", "HSE06 single point without a core hole, in VASP, from a semilocal warm-up, 3 runs (143 to 144 atoms): 1,034 to 1,654 s each on 16 vCPUs (AMD EPYC, Intel Xeon).", "HSE06 single point with a core hole, in VASP, from a semilocal warm-up, 9 runs (143 to 144 atoms): 953 to 1,770 s each on 16 vCPUs (AMD EPYC, Intel Xeon).", "PBEsol single points without a core hole and with each, in VASP, from a semilocal warm-up, 4 runs (143 to 144 atoms): 162 to 460 s each on 16 vCPUs (AMD EPYC, Intel Xeon).", "PBEsol single point without a core hole, in VASP, from a semilocal warm-up (144 atoms): 122 s on 16 vCPUs (AMD EPYC)."]}